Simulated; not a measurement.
{"material": "amorphous Al₅₅Hf₄₅ oxynitride with 42% N", "nominal_atomic_percent": {"Al": 22.67, "Hf": 18.55, "N": 24.68, "O": 34.09}, "how_its_cells_were_made": "The learned potential PET-MAD-S 1.6 cooled 6 melts of about 99 atoms (starting temperature 3800 to 4400 K) at 84 to 98 K/ps, with its pressure corrected to DFT's, to 45% of their starting temperature, and then to 300 K in a few ps. VASP, in r²SCAN+rVV10 without spin, then relaxed each glass's atoms and volume at 0 K. Springs kept the hot anions from pairing. So fast a quench leaves more disorder than a real glass has, and the composition may really crystallise or unmix.", "cell": "Number 2 of 6. One cell's values scatter about the glass's.", "atoms_in_the_cell": {"Al": 22, "Hf": 18, "N": 24, "O": 33}, "structure": {"method": "A learned potential's quench, last relaxed in r²SCAN+rVV10 by our DFT code.", "cubic_cell_side_angstrom": 10.659, "positions_angstrom": {"Al": [[1.46, 8.59, 7.1], [0.79, 3.57, 4.76], [8.86, 1.91, 4.75], [3.07, 1.84, 3.88], [5.43, 1.93, 9.31], [3.27, 0.07, 1.5], [3.8, 10.03, 9.48], [8.32, 2.54, 9.29], [9.97, 6.09, 7.97], [1.04, 2.11, 1.7], [5.49, 9.17, 2.34], [5.86, 5.96, 5.83], [5.39, 1.11, 5.9], [6.94, 2.89, 6.96], [0.38, 0.55, 5.4], [6.64, 9.1, 5.31], [9.11, 9.67, 7.31], [1.2, 10.63, 8.5], [2.77, 2.59, 9.58], [9.89, 0.76, 10.55], [8.0, 5.57, 10.37], [5.09, 2.77, 1.53]], "Hf": [[0.25, 6.87, 2.81], [3.95, 3.66, 6.53], [0.75, 5.47, 10.45], [9.7, 8.35, 10.55], [8.86, 5.42, 4.87], [4.51, 5.25, 9.55], [8.56, 3.33, 1.83], [2.53, 9.32, 4.29], [4.57, 6.04, 3.41], [6.28, 3.49, 3.99], [10.18, 10.28, 2.47], [4.37, 8.43, 7.26], [0.25, 2.92, 7.63], [7.58, 7.23, 2.36], [7.0, 9.93, 10.16], [2.47, 4.43, 1.98], [2.79, 7.53, 1.08], [1.96, 5.97, 5.72]], "N": [[9.53, 6.46, 9.71], [1.68, 2.96, 3.27], [1.84, 3.19, 0.39], [2.15, 0.5, 4.83], [9.63, 0.35, 4.16], [8.57, 3.57, 3.94], [0.32, 5.44, 4.53], [7.1, 1.25, 9.66], [2.52, 6.55, 2.93], [2.63, 9.47, 8.22], [4.06, 5.54, 5.42], [2.91, 5.77, 0.16], [6.62, 5.73, 4.1], [10.4, 2.31, 5.74], [1.88, 3.94, 6.26], [0.86, 7.46, 0.66], [6.74, 2.62, 2.24], [3.54, 3.86, 8.51], [5.39, 2.03, 7.48], [4.54, 2.37, 4.84], [4.47, 4.26, 2.57], [2.72, 8.06, 5.87], [0.21, 10.04, 6.96], [9.94, 1.73, 1.47]], "O": [[3.85, 9.58, 2.82], [0.72, 6.98, 7.27], [0.29, 5.06, 1.69], [8.62, 9.19, 8.88], [3.88, 1.57, 2.16], [8.57, 3.83, 10.44], [5.34, 9.45, 8.87], [5.72, 10.21, 1.01], [8.07, 5.49, 1.54], [1.67, 1.68, 8.41], [7.14, 1.88, 5.42], [8.47, 3.18, 7.67], [5.3, 7.42, 2.01], [9.89, 1.74, 9.12], [1.53, 0.36, 1.85], [0.34, 10.13, 9.97], [7.94, 9.78, 6.15], [5.06, 3.22, 10.52], [6.46, 5.52, 9.62], [4.25, 6.74, 8.18], [5.16, 10.04, 5.73], [0.82, 8.82, 3.44], [6.73, 8.92, 3.56], [6.02, 7.66, 6.18], [8.82, 10.24, 0.65], [9.03, 7.04, 3.82], [7.56, 7.97, 0.43], [0.27, 4.66, 8.54], [3.84, 1.09, 9.86], [8.78, 5.91, 6.74], [3.25, 9.4, 0.34], [9.48, 8.27, 1.96], [6.21, 4.35, 6.38]]}}, "density": {"method": "The volume that VASP's r²SCAN+rVV10 gave after the learned potential's quench.", "known_error": "It was 4% from the measured density (root mean square) in 45 oxide glasses and dense films.", "g_per_cm3": 6.41}, "thermal_conductivity": {"method": "Calculated by the harmonic theory of Allen and Feldman, in r²SCAN+rVV10 without spin, by our plane-wave PAW DFT code. That relaxed the cell's atoms again at its volume, to 0.003 eV/Å, and found its force constants by perturbation theory, at 500 eV and Γ. They were interpolated to 4×4×4 wavevectors, with the long-ranged forces of the Born charges. A mode's diffusivity sums its couplings to the others by the heat flux, and we gave that sum's delta function a Gaussian's standard deviation of 1.4 meV, which is four spacings of the lower half of the modes. The modes have Bose–Einstein statistics, and the structure is frozen at every temperature. Anharmonicity, the long free paths of sound waves, any electrons' heat and a film's interfaces are left out.", "known_error": "It usually reads low, and it failed its check on films. For about 55 bulk oxide glasses at room temperature, it gave a median 0.8 of the measured value, and 0.65 to 1.1 for eight in ten. About a quarter of those were measured as diffusivities, which we multiplied by our own heat capacities. For 19 oxide and nitride films the median was 0.8 too, but that range was 0.5 to 1.6, and it predicted the changes between one laboratory's films no better than assuming none. In–Zn and In–Ga–Zn oxides read 0.45 to 0.75, and no oxide of Hf or Zr could be checked. Other temperatures are nearly unchecked, and the cold values can be much lower still, as Si₃N₄'s was at 100 K.", "at_300_k_w_per_m_k": 0.776, "along_x_y_and_z_at_300_k_w_per_m_k": [0.812, 0.77, 0.745], "by_temperature_w_per_m_k": {"100 K": 0.342, "150 K": 0.494, "200 K": 0.614, "250 K": 0.706, "300 K": 0.776, "400 K": 0.868, "500 K": 0.922, "600 K": 0.956}}, "dielectric_response": {"method": "Perturbation theory in r²SCAN+rVV10 by our DFT code, on a shifted 2×2×2 mesh, with the ions' part from the harmonic modes at Γ. One soft mode can dominate that part in a cell.", "known_error": "These weren't themselves checked against measurements. In 356 oxide cells both constants were a median 2% above those of a method in VASP, whose static constant erred by about 25% against measured oxides. That one was 1.6 to 1.8 times too high for five of nine films with much La or Zr, and only 0.4 to 0.6 of the four highest measured constants, those of Nb₂O₅, SrTa₂O₆, LaLuO₃ and a bismuth borate.", "electronic_dielectric_constant": 4.36, "static_dielectric_constant": 14.6, "mean_born_charges_e": {"Al": 2.77, "Hf": 4.38, "N": -2.71, "O": -2.26}}, "run_times": ["r²SCAN+rVV10 relaxation, perturbation theory with a field and Allen–Feldman sums in our DFT code (97 atoms): 620 s on 16 vCPUs (AMD EPYC)."]}